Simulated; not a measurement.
{"formula": "TiCoNiSi", "space_group": "F-43m", "property": "magnetocrystalline anisotropy and orbital moments", "method": {"name": "r²SCAN with spin–orbit coupling, in the projected form, by second variation, summed by tetrahedra", "program": "dft", "known_error": "On 20 ferromagnetic metals in our tests, given their measured structures and orders, it had the measured easy direction for 16 and the anisotropy constant within a factor of two for 10, but another order can reverse its sign. r²SCAN has no unique form for spins that can tilt. On 60 random magnets with small cells, in the DFT code but with smearing, older PAW data and coarser k-meshes, the spin–orbit part in its multicollinear form, which we trust less, differed from the projected form's by a median of 21%, and had the other sign for 6. In the projected form, second variation came within 10% of self-consistent runs for 56 of the 58 of those that had both."}, "notes": ["In the calculated order, spins are opposed in half of the Co–Co pairs at 4.06 Å and in all at 5.74 Å. The real crystal's pattern can be another.", "The anisotropy is for 0 K, and includes the dipolar energy. We haven't tested the orbital moments against measurements.", "The remaining notes are on the crystal's structure and ground state.", "r²SCAN puts the magnetic metals Cr, Fe and Co too low in energy beside many of their compounds, so one that has been made can seem unstable, most of all where that element is among its competing phases.", "r²SCAN can give a metal moments that are too large, or that the real one lacks, and can choose the wrong order."], "caution": "The crystal's structure or ground state is in some doubt; see the notes after the results.", "structure": {"cell": {"a": 5.741}, "sites": [["Ti", "4a", 0, 0, 0], ["Co", "4c", 0.25, 0.25, 0.25], ["Ni", "4d", 0.75, 0.75, 0.75], ["Si", "4b", 0.5, 0.5, 0.5]], "relaxed_in": "r²SCAN", "starting_structure": "a calculated one from the Open Quantum Materials Database"}, "values": {"anisotropy_constant_MJ_per_m3": -0.48, "anisotropy_energy_meV_per_magnetic_atom": -0.14, "easy_plane_at_right_angles_to": "[1 −1 1]", "direction_is_clear_of_the_k_point_error": true, "orbital_moments_μB": {"spins along [1 −1 1]": {"Ti": 0.009, "Co": 0.035, "Ni": 0.011}, "spins along [110]": {"Ti": -0.002, "Co": 0.039, "Ni": 0.011}}}, "ground_state": {"method": "r²SCAN", "program": "dft", "energy_above_hull_meV_per_atom": 116, "magnetic_order": "antiferromagnetic"}, "notes_on_the_results": {"notes": ["Spin–orbit coupling is added to the collinear state by second variation. In r²SCAN the spin moments within atomic spheres are Co ±1.26, Ni ±0.26 μB.", "The spins lie in the plane at right angles to [1 −1 1]. Along [1 −1 1] they cost 0.142 meV per magnetic atom more, so K = −0.48 MJ/m³, to within about 0.02 from the k-points and how they are summed. The order has less symmetry than the crystal, and this is for the domain whose spins are reversed by the shortest step along [101] and kept by that along [011].", "In meV per magnetic atom, the energy along [110] less that along [1 −1 1] is made of −0.122 from spin–orbit coupling in second variation with smearing, −0.010 from removing the smearing and −0.010 from the dipolar fields between the atoms (without a sample's shape). Half the change in each element's spin–orbit energy is Ti +0.000, Co −0.055, Ni −0.068, Si +0.002. That splits what two elements cause together equally between them, and would add up to the first part if second order were exact.", "Orbital moments are means over a site's atoms, projected on orthogonalised (Löwdin) atomic orbitals, in second variation, and positive where parallel to the atom's spin.", "The dipolar part is summed over the spin density of the run without spin–orbit coupling. It leaves out each atom's field on itself, taking an atom to be all the points that lie nearest to it.", "In its projected form, r²SCAN sees the spin density only along the direction that is being tested, so a tilt of the spins away from that direction has no exchange field.", "The finest k-mesh has 4,000 points. The directions' energies are summed on it by tetrahedra, which have no smearing but converge more slowly with the k-mesh. The density, the spin and orbital moments and the elements' shares have a Gaussian smearing of 0.1 eV. The PAW data and the cutoff, of 561 eV, are the defaults of the DFT code.", "The remaining notes are on the crystal's structure and ground state.", "In its magnetic order, a distortion strains the crystal by up to 0.7% and shifts atoms by up to 0.04 Å, which is averaged out in the structure that is given."]}, "run_times": {"this_property": ["r²SCAN single point (8 atoms, 500 k-points, spin-polarised): 18 s on 4 vCPUs (Intel Xeon).", "NumPy and SciPy, dipolar sum over the spin density: 3 s on 4 vCPUs (Intel Xeon).", "r²SCAN single point with force-theorem magnetic anisotropy, continued from the converged state (8 atoms, 500 k-points, 4,000-point k-mesh for the non-self-consistent bands, spin-polarised): 3.4 min on 4 vCPUs (Intel Xeon).", "Together these used 15 vCPU-minutes."]}}